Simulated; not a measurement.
{"formula": "Y4SbSe3", "space_group": "Cmmm", "property": "optical response and colour of a metal", "method": {"name": "r²SCAN+rVV10", "program": "dft", "known_error": "In our tests on 21 metals, its reflectance near 633 nm missed the measured one by 4 percentage points in the median, but by 19 to 28 in copper, TiN and AuAl₂, and in an earlier test by 38 in VN."}, "notes": ["The spectrum is that of independent particles, without local fields or spin–orbit coupling. The free electrons' damping isn't calculated, but taken as 0.1 eV. The transitions between bands are smeared by 0.1 eV, and their lifetimes, which would smooth peaks and dips, are left out.", "A reflectance is a flat surface's at normal incidence, and the colour is that of its mirror reflection in daylight. They and ε are means over polarisations. The film is free-standing and has that mean ε, and the sunlight is AM1.5G. The sphere is far smaller than the wavelength, and a value for a range is a mean over photon energy. The dip is the lowest clear local minimum from 390 to 750 nm, and its place is only rough.", "The lowest plasmon is taken as the first energy at which ε₁ rises through zero with an ε₂ under 2, or under 5 if that zero is sharp. The strongest peak of energy loss can lie far higher. Over 8 eV ε₁ often grazes zero, so the plasmon can be many eV wide, and another zero could have counted. Its energy hasn't been tested against measurement."], "structure": {"cell": {"a": 8.295, "b": 11.709, "c": 4.135}, "sites": [["Y", "4g", 0.2376, 0, 0], ["Y", "4j", 0, 0.2436, 0.5], ["Sb", "2c", 0.5, 0, 0.5], ["Se", "2d", 0, 0, 0.5], ["Se", "4e", 0.25, 0.25, 0]], "relaxed_in": "r²SCAN+rVV10", "starting_structure": "a calculated one from the Alexandria database"}, "values": {"unscreened_plasma_energy_of_free_electrons_eV": 4.13, "least_unscreened_plasma_energy_over_polarisations_eV": 3.92, "polarisation_of_plasmon_and_onset": "none, as they are those of the mean ε", "lowest_plasmon_eV": 15.64, "interband_onset_eV": null, "reflectance_percent": {"450 nm": 22, "550 nm": 19, "633 nm": 27, "650 nm": 32}, "permittivity_at_633_nm": {"ε1": -0.24, "ε2": 3.1}, "dip_in_reflectance": {"wavelength_nm": 540, "reflectance_percent": 19}, "interband_ε2": {"0.5 eV": 62, "0.75 eV": 24, "1 eV": 9.1, "1.25 eV": 4.9, "1.5 eV": 3.9, "2 eV": 2.9, "3 eV": 5.5, "5 eV": 7.3}, "plasmonic_quality_−ε1/ε2_at_633_nm": 0.08, "colour_CIELAB": {"L*": 52, "a*": 10, "b*": -3, "C*": 10}, "sunlight_absorbed_by_an_opaque_piece_percent": 48, "daylight_through_a_10_nm_film_percent": 69, "width_of_hyperbolic_range_eV": 0.0, "absorption_of_a_small_sphere_in_water_um2_per_um3": {"400 to 700 nm": 22, "700 to 1350 nm": 18}, "mean_interband_ε2_from_800_to_2500_nm": 16}, "ground_state": {"method": "r²SCAN+rVV10", "program": "dft", "energy_above_hull_meV_per_atom": 8, "magnetic_order": "none"}, "notes_on_the_results": {"notes": ["The free electrons' plasma energy is 4.13 eV (3.9 along a, 4.2 along b and 4.2 along c). The mean ε₁ first rises through zero at 1.98 eV, but with an ε₂ of 3.1 that is too damped to count as a plasmon. With such a loss a zero counts only if its width is under a fifth of its energy, and this one's width is 0.62 eV. The lowest zero that is sharp, or has little loss, is the plasmon at 15.64 eV.", "Up to 8 eV, the mean ε₂ of the transitions between bands has a local peak of 7.7 at 5.9 eV. It is already over 1 at 0.3 eV, the lowest energy that is looked at, so no onset is given. A clear window, in which it stays under 1 just above the plasmon, is looked for only where the plasmon lies under 5 eV.", "At 633 nm, by axis, ε is 0.29 + 3.3i along a, −0.61 + 3.0i along b and −0.39 + 3.0i along c. Depending on the polarisation, it reflects 23% along a, 30% along b and 27% along c, a contrast of 6 points by the unrounded values.", "Between 0.5 and 5 eV, a small sphere of it in water absorbs with its most prominent peak at 1.74 eV, where its cross-section for each volume is 57 μm² per μm³ and ε is −3.2 + 2.8i for the polarisation that absorbs most. The sphere's plasmon needs ε₁ near −3.5 and a small ε₂.", "From 6.67 eV to 7.22 eV, ε₁ is negative for one polarisation and positive for another, and that is the widest of several such stretches. But to count as hyperbolic it has to be larger in size than ε₂ in both, and no such range is 0.05 eV wide. Within that stretch it comes nearest at 6.84 eV, where ε is 0.03 + 6.9i along a, 1.3 + 7.4i along b and −0.25 + 6.6i along c.", "The remaining notes are on the crystal's structure and ground state.", "An estimate puts this formula's other structure higher. It rests on a stored DFT result in the DFT code's r²SCAN, shifted by a fit to the scale of the DFT code's r²SCAN+rVV10. Only the shift depends on a structure that a learned potential relaxed."]}, "run_times": {"this_property": ["r²SCAN+rVV10 single point with independent-particle optics (8 atoms, 324 k-points, 130 bands, k·p interpolation between the k-points): 2.1 min on 4 vCPUs (AMD EPYC)."]}}